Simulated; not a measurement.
{"formula": "SnO(SeO3)", "space_group": "Ima2", "property": "elastic stiffness", "method": {"name": "r²SCAN, from the stresses under strains of about 1% with the atoms relaxed, at 0 K", "program": "dft", "known_error": "In our tests of r²SCAN on semiconductors and insulators without moments, the bulk modulus was typically 6% from the measured one (167 crystals), and the shear modulus 4%, mostly too high (57)."}, "notes": ["The constants are the independent ones, in Voigt's notation, with x along a and y in the plane of a and b.", "The first three moduli are a polycrystal's, as Hill's means of Reuss's and Voigt's bounds, and they give the sound speeds and the Debye temperature. The hydrostatic bulk modulus is a single crystal's, in the limit of zero pressure. The minimum conductivity is Cahill's estimate of what vibrations alone would carry in the same solid fully disordered, at high temperature, and isn't the crystal's.", "An elastically stable crystal can still have unstable vibrations.", "The values leave out spin–orbit coupling.", "The remaining notes are on the crystal's structure and ground state.", "The gap in r²SCAN is typically 20 to 30% too narrow, by our tests."], "caution": "Some of these results are doubtful; see the notes after them.", "values": {"bulk_modulus_GPa": 61.5, "shear_modulus_GPa": 32.3, "young_modulus_GPa": 82.6, "poisson_ratio": 0.28, "elastically_stable": true, "elastic_constants_GPa": {"C11": 236, "C12": 32.8, "C13": 27.3, "C22": 83.3, "C23": 17.4, "C33": 131, "C44": 18.8, "C55": 24.3, "C66": 19.9}, "density_g_per_cm3": 4.99, "hydrostatic_bulk_modulus_GPa": 55.7, "bulk_modulus_bounds_GPa": [55.7, 67.3], "shear_modulus_bounds_GPa": [27.2, 37.5], "universal_anisotropy_index": 2.1, "bulk_over_shear_modulus": 1.9, "young_moduli_along_x_y_z_GPa": [220, 77.3, 125], "linear_compressibilities_along_x_y_z_per_TPa": [2.18, 9.92, 5.87], "longitudinal_sound_speed_km_per_s": 4.58, "transverse_sound_speed_km_per_s": 2.55, "mean_sound_speed_km_per_s": 2.84, "debye_temperature_K": 346, "minimum_lattice_thermal_conductivity_W_per_m_K": 0.9}, "structure": {"cell": {"a": 6.572, "b": 13.379, "c": 3.964}, "sites": [["Sn", "4b", 0.25, 0.1523, 0], ["Se", "4b", 0.25, 0.6145, 0.3028], ["O", "4b", 0.25, 0.0117, 0.7838], ["O", "4b", 0.25, 0.1911, 0.5015], ["O", "8c", 0.0583, 0.6394, 0.5833]], "relaxed_in": "r²SCAN", "starting_structure": "a calculated one from the Open Quantum Materials Database"}, "ground_state": {"method": "r²SCAN", "program": "dft", "energy_above_hull_meV_per_atom": 72, "magnetic_order": "none"}, "notes_on_the_results": {"notes": ["The crystal is so anisotropic that its polycrystal's shear modulus, and what follows from that, is only a rough guide."]}, "run_times": {"this_property": ["r²SCAN relaxation in a fixed cell for the elastic constants, 7 runs (12 atoms, 135 k-points): from 13 s (2 steps) to 50 s (6 steps) on 16 vCPUs (Intel Xeon), summing to 3.8 min."]}}